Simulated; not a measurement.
{"formula": "NaBa2AmO6", "space_group": "Fm-3m", "property": "refractive index and optical absorption", "method": {"name": "r²SCAN by independent particles, moved to HSE06's gap, without excitons, local fields, phonons or spin–orbit coupling", "program": "dft", "known_error": "In our tests on 54 crystals with direct gaps over 1.2 eV, it missed the refractive index measured below the gap by 3% on average, while Abbe numbers were about a quarter too high, and absorption near the edge was often only half the measured."}, "notes": ["The onsets share the error of HSE06's gap. In our three tests on gaps that end in an empty f level, HSE06 without spin–orbit coupling lay 0 to 1.1 eV above the measured optical gap.", "Coordinates of k are in the reciprocal axes of the conventional cell.", "The remaining notes are on the crystal's structure and ground state.", "Nearly all the compounds of Am from which the hull is built are copies of like elements' compounds, so a missing competing phase is likelier than usual.", "In our tests against measurement, r²SCAN bound trivalent americium too weakly, by about 0.8 eV for each Am atom, and tetravalent by 0.4. So it can make americium divalent where it really isn't.", "The gap in r²SCAN is typically 20 to 30% too narrow, by our tests."], "caution": "Some of these results are doubtful; see the notes after them.", "structure": {"cell": {"a": 8.483}, "sites": [["Na", "4a", 0, 0, 0], ["Ba", "8c", 0.25, 0.25, 0.25], ["Am", "4b", 0.5, 0.5, 0.5], ["O", "24e", 0.2674, 0, 0]], "relaxed_in": "r²SCAN", "starting_structure": "a guess, made by putting other elements into another crystal's structure, with its cell estimated from like compounds, by learned potentials and a fit to DFT's volumes"}, "values": {"refractive_index_at_long_wavelengths": 2.01, "electronic_permittivity": 4.03, "refractive_index_at_589_nm": 2.06, "abbe_number": 29, "onset_of_direct_absorption_at_1_per_μm_eV": 4.52, "onset_above_band_gap_eV": 0.74, "onset_of_direct_absorption_at_10_per_μm_eV": 4.56, "direct_absorption_at_589_nm_per_μm": 0, "efficiency_of_an_ideal_solar_cell_0.5_μm_thick_by_direct_absorption_percent": 0.0}, "ground_state": {"method": "r²SCAN", "program": "dft", "energy_above_hull_meV_per_atom": 10, "magnetic_order": "none"}, "notes_on_the_results": {"notes": ["Every transition is moved up by 2.15 eV, which makes the least direct gap 3.78 eV, as in HSE06. That is also its band gap.", "The transition across r²SCAN's least direct gap, at a point near k = (0.52, 0.52, 0.05), is forbidden or nearly so: its Kane energy 2|p|²/m is under 0.01 eV. No transition at that point up to 3.0 eV higher has a mean Kane energy of 1 eV.", "Direct absorption that is under 1 per μm, but can still matter in a thick piece, begins at the least direct gap of 3.78 eV.", "Up to 11 eV, the mean ε₂, smoothed by 0.1 eV, has 5 peaks, of which the lowest in energy and the most prominent are 4.0 at 5.1 eV, 2.6 at 6.5 eV, 7.8 at 7.4 eV and 7.3 at 8.7 eV.", "The shift exceeds the gap that it corrects, so the strength of the absorption near the edge is uncertain. If p, d or f levels of Am form a band edge, spin–orbit coupling mixes them, which can brighten a weak or forbidden transition, though not one that parity forbids. r²SCAN misplaces the f levels of Am, so the transitions from or to them are unreliable.", "Spin–orbit coupling, which is left out, narrows the least direct gap by 0.38 eV, and may move the onsets by as much."]}, "run_times": {"this_property": ["HSE06 single point with band energies (10 atoms, 4×4×4 k-mesh, bands at 2 k-points): 19 s on 16 vCPUs (AMD EPYC).", "r²SCAN single point with independent-particle optics, 2 runs (10 atoms, 5×5×5 k-mesh): 12 s (1 k-point for the optics, 38 empty bands) and 2.5 min (55 empty bands, k·p interpolation between the k-points) on 4 vCPUs (Intel Xeon).", "Together these used 16 vCPU-minutes."]}}